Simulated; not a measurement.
{"formula": "SrPdVO5", "space_group": "P-1", "property": "phonon spectrum", "method": {"name": "harmonic phonons by finite displacements in r²SCAN", "program": "The DFT code for the forces and phonopy 4.13 for the interpolation, with our own scripts for the force constants and sums", "known_error": "In our tests of r²SCAN on magnetic insulators, mostly with a U, the highest optical frequency at Γ, without any longitudinal shift, was typically 1% from the measured one and at worst 35% (17 crystals), and the entropy, which lacks the spins' part, up to 22% too low (4)."}, "notes": ["The force constants are from frozen waves at 8 distinct wavevectors, on a superlattice that is at least 11 Å across.", "Its magnetic state has less symmetry than its space group, as has any distortion that comes with it, which can split modes, and where it makes two kinds of one named point, the softer is listed.", "The LO–TO splitting is from Born charges and ε∞ found by perturbation theory with PBEsol+U, on the crystal as relaxed in PBEsol+U, with a U of 3.5 eV on Pd and 2.4 eV on V, so the longitudinal modes and the highest frequency are less sure than the rest.", "The optical frequencies at Γ are without the shift of the longitudinal modes.", "The sums over the modes are given whether or not the crystal survives to each temperature, and leave out anharmonicity, thermal expansion and the spins' part.", "An instability between the calculated wavevectors could be missed, as could a weak one to a uniform strain.", "The Debye temperature is that of a Debye spectrum with the same mean frequency, and can lie far from the usual one, which rests on the sound waves.", "Wavevectors q are in the reciprocal axes of the conventional cell.", "The remaining notes are on the crystal's structure and ground state.", "r²SCAN can choose the wrong magnetic order, or give one to a crystal that really has none."], "caution": "Some of these results are doubtful; see the notes after them.", "structure": {"cell": {"a": 5.821, "b": 6.175, "c": 7.053, "alpha": 107.26, "beta": 97.96, "gamma": 111.49}, "sites": [["Sr", "2i", 0.3467, 0.6828, 0.2273], ["Pd", "1a", 0, 0, 0], ["Pd", "1b", 0, 0, 0.5], ["V", "2i", 0.3308, 0.661, 0.7399], ["O", "2i", 0.0578, 0.9042, 0.2374], ["O", "2i", 0.0991, 0.6717, 0.865], ["O", "2i", 0.2588, 0.3626, 0.576], ["O", "2i", 0.3739, 0.8514, 0.6096], ["O", "2i", 0.391, 0.255, 0.0688]], "relaxed_in": "r²SCAN", "starting_structure": "a calculated one from the Alexandria database"}, "values": {"has_imaginary_modes": false, "highest_frequency_cm-1": 935, "optical_frequencies_at_gamma_cm-1": [84, 94, 98, 103, 136, 137, 144, 155, 162, 165, 178, 181, 187, 195, 207, 216, 226, 228, 237, 255, 259, 297, 322, 330, 346, 347, 360, 361, 377, 393, 399, 421, 430, 441, 570, 646, 691, 719, 724, 764, 808, 831, 834, 880, 904], "highest_longitudinal_frequency_at_gamma_cm-1": 915, "frequencies_at_zone_boundary_cm-1": {"q = (0, 0, 1/2)": [55, 67, 74, 75, 115, 118, 134, 137, 141, 149, 153, 165, 165, 176, 181, 184, 197, 199, 210, 217, 226, 228, 245, 274, 286, 301, 334, 339, 352, 357, 361, 364, 402, 403, 428, 429, 483, 495, 676, 681, 714, 731, 800, 803, 830, 834, 890, 907], "q = (0, 1/2, 0)": [62, 71, 81, 91, 101, 107, 120, 127, 128, 140, 152, 155, 165, 171, 174, 186, 193, 194, 212, 222, 222, 249, 267, 273, 284, 327, 335, 337, 342, 360, 362, 375, 391, 411, 423, 432, 449, 574, 645, 692, 712, 731, 775, 806, 824, 877, 882, 932], "q = (1/2, 1/2, 0)": [62, 69, 82, 88, 90, 108, 113, 116, 142, 149, 158, 160, 171, 182, 184, 199, 209, 210, 214, 222, 224, 236, 255, 257, 301, 330, 341, 342, 342, 352, 364, 377, 394, 404, 415, 427, 437, 572, 646, 691, 740, 742, 772, 817, 842, 852, 892, 908], "q = (0, 1/2, 1/2)": [63, 69, 93, 106, 107, 114, 116, 129, 142, 150, 153, 155, 160, 179, 180, 188, 198, 200, 213, 220, 238, 245, 248, 275, 283, 293, 321, 336, 348, 353, 367, 368, 397, 401, 415, 456, 484, 492, 676, 681, 715, 725, 779, 793, 825, 853, 883, 933], "q = (1/2, 0, 0)": [68, 74, 74, 93, 104, 113, 119, 126, 135, 137, 147, 167, 168, 181, 181, 196, 198, 200, 203, 220, 229, 251, 258, 268, 279, 320, 335, 345, 352, 358, 364, 374, 386, 401, 429, 430, 447, 571, 646, 693, 728, 774, 778, 814, 836, 855, 878, 904], "q = (1/2, 0, 1/2)": [80, 85, 98, 101, 107, 116, 123, 128, 145, 146, 162, 165, 175, 180, 183, 188, 199, 204, 207, 222, 225, 238, 258, 273, 275, 285, 332, 334, 345, 360, 366, 366, 380, 410, 434, 441, 483, 488, 676, 681, 738, 744, 775, 812, 832, 839, 881, 911], "q = (1/2, 1/2, 1/2)": [80, 82, 100, 102, 110, 112, 113, 128, 136, 145, 157, 163, 175, 176, 189, 190, 208, 209, 213, 217, 229, 237, 257, 273, 291, 298, 328, 332, 348, 359, 361, 370, 391, 405, 416, 430, 484, 488, 676, 681, 731, 741, 790, 797, 835, 849, 881, 915]}, "dispersion_cm-1": {"(ζ, 0, 0)": {"ζ = 0": [0, 0, 0, 84, 94, 98, 103, 137, 139, 144, 158, 162, 165, 178, 187, 187, 195, 209, 216, 226, 228, 245, 259, 261, 297, 322, 332, 347, 353, 361, 363, 378, 393, 400, 421, 430, 441, 571, 646, 692, 719, 764, 796, 808, 834, 858, 881, 904], "ζ = 1/4*": [39, 46, 78, 80, 93, 109, 115, 126, 133, 146, 153, 160, 173, 180, 189, 191, 195, 206, 212, 216, 228, 241, 259, 264, 288, 326, 331, 347, 352, 359, 368, 374, 388, 402, 417, 438, 442, 571, 646, 693, 723, 769, 789, 811, 835, 857, 879, 904], "ζ = 1/2": [68, 74, 74, 93, 104, 113, 119, 126, 135, 137, 147, 167, 168, 181, 181, 196, 198, 200, 203, 220, 229, 251, 258, 268, 279, 320, 335, 345, 352, 358, 364, 374, 386, 401, 429, 430, 447, 571, 646, 693, 728, 774, 778, 814, 836, 855, 878, 904]}, "(0, ζ, 0)": {"ζ = 0": [0, 0, 0, 84, 94, 98, 103, 137, 139, 144, 158, 162, 165, 178, 181, 187, 199, 213, 216, 228, 228, 243, 256, 259, 298, 322, 332, 347, 350, 361, 368, 378, 393, 400, 421, 430, 441, 572, 646, 692, 719, 728, 783, 808, 834, 867, 904, 913], "ζ = 1/4*": [35, 40, 74, 82, 99, 101, 119, 124, 130, 137, 152, 164, 169, 175, 186, 192, 194, 200, 206, 219, 234, 245, 259, 267, 287, 328, 331, 346, 353, 354, 368, 371, 392, 410, 412, 437, 445, 573, 646, 692, 717, 729, 787, 800, 829, 869, 894, 925], "ζ = 1/2": [62, 71, 81, 91, 101, 107, 120, 127, 128, 140, 152, 155, 165, 171, 174, 186, 193, 194, 212, 222, 222, 249, 267, 273, 284, 327, 335, 337, 342, 360, 362, 375, 391, 411, 423, 432, 449, 574, 645, 692, 712, 731, 775, 806, 824, 877, 882, 932]}, "(0, 0, ζ)": {"ζ = 0": [0, 0, 0, 84, 97, 98, 103, 137, 137, 144, 155, 162, 165, 178, 182, 187, 197, 210, 216, 226, 228, 238, 256, 259, 297, 322, 331, 346, 347, 361, 363, 377, 393, 400, 421, 430, 441, 571, 646, 706, 719, 731, 780, 808, 831, 834, 885, 904], "ζ = 1/4*": [29, 40, 67, 89, 97, 108, 118, 135, 138, 142, 153, 159, 167, 179, 181, 190, 199, 205, 209, 221, 230, 242, 245, 263, 291, 323, 329, 335, 352, 359, 362, 372, 396, 405, 424, 431, 447, 545, 656, 700, 716, 731, 788, 808, 832, 833, 888, 906], "ζ = 1/2": [55, 67, 74, 75, 115, 118, 134, 137, 141, 149, 153, 165, 165, 176, 181, 184, 197, 199, 210, 217, 226, 228, 245, 274, 286, 301, 334, 339, 352, 357, 361, 364, 402, 403, 428, 429, 483, 495, 676, 681, 714, 731, 800, 803, 830, 834, 890, 907]}}, "density_of_states": {"bin_width_cm-1": 50, "percent_of_modes": [1, 8, 13, 14, 11, 6, 7, 9, 7, 1, 1, 1, 1, 4, 4, 3, 5, 3, 2]}, "mean_frequency_cm-1": 357, "mean_frequency_by_element_cm-1": {"Sr": 131, "Pd": 200, "V": 415, "O": 422}, "debye_temperature_of_the_mean_frequency_K": 685, "widest_gap_cm-1": 71, "branch_groups": [{"branches": 38, "range_cm-1": [0, 574], "kinetic_energy_percent": {"O": 58, "Sr": 16, "Pd": 15, "V": 11}}, {"branches": 10, "range_cm-1": [645, 935], "kinetic_energy_percent": {"O": 79, "V": 20}}], "zero_point_energy_meV_per_atom": 66.4, "vibrational_free_energy_meV_per_atom": {"50 K": 66, "100 K": 64, "200 K": 54, "298 K": 36, "600 K": -56, "1000 K": -233}, "vibrational_entropy_J_per_K_mol_atoms": {"50 K": 1.5, "100 K": 5.7, "200 K": 14.3, "298 K": 21.3, "600 K": 36.2, "1000 K": 48.2}, "isochoric_heat_capacity_J_per_K_mol_atoms": {"50 K": 3.5, "100 K": 9.1, "200 K": 15.7, "298 K": 19.1, "600 K": 23.0, "1000 K": 24.2}, "isochoric_specific_heat_at_298_K_J_per_g_K": 0.469, "mean_on_site_force_constant_N_per_m": {"Sr": 104, "Pd": 356, "V": 768, "O": 223}, "rms_displacement_along_one_axis_at_298_K_Å": null, "rms_displacement_along_one_axis_at_0_K_Å": null, "rms_displacement_by_axis_at_298_K_Å": null}, "ground_state": {"method": "r²SCAN", "program": "dft", "energy_above_hull_meV_per_atom": 78, "magnetic_order": "antiferromagnetic"}, "notes_on_the_results": {"notes": ["No mode is imaginary at the wavevectors that were calculated. Between them the interpolation dips to 3i cm⁻¹ in a few modes, which is probably its own error.", "The zone's boundary is listed only where a wave doubles the cell. The softest mode there has 34% of its kinetic energy on Sr, 25% on Pd, 25% on O and 16% on V.", "The displacements are unsettled and may be far off, and the sums at 50 to 200 K are less sure than the rest, since they rest on the longest waves, which the interpolation makes too soft.", "The forces are those of its calculated antiferromagnetic order at 0 K.", "The dispersion's lines are in the reciprocal axes of the conventional cell, and run from Γ up to the wave that doubles the primitive cell. A point with * is interpolated, which is least sure for the lowest branches, and can make a real mode imaginary. At ζ = 0 the longitudinal modes have their shift for that direction. Here the interpolation may well make the lowest modes too soft.", "The remaining notes are on the crystal's structure and ground state.", "The crystal's relaxation began in space group C2/c with 16 atoms in the primitive cell, and didn't keep that symmetry.", "Against the structure on which the magnetic orders were first compared, the lowest one's relaxation strains the crystal by up to 5.7% and shifts atoms by up to 0.29 Å.", "Without a U, the gap in r²SCAN of a compound with moments on an open d shell can be several times too narrow."]}, "run_times": {"this_property": ["r²SCAN single point, 433 runs (spin-polarised): from 48 s (32 atoms, 144 k-points) to 5.4 min (64 atoms, 72 k-points) on 16 vCPUs, summing to 14 h.", "PBEsol+U single point, 3 runs (32 atoms, spin-polarised): from 14 s (24 k-points) to 64 s (128 k-points) on 16 vCPUs (AMD EPYC), summing to 1.7 min.", "PBEsol+U search for the lowest filling of the orbitals (32 atoms, 8 k-points, spin-polarised, light settings): 36 s on 4 vCPUs (AMD EPYC).", "PBEsol+U relaxation, 2 runs (32 atoms, spin-polarised): 93 s (105 k-points, 2 steps) and 1.7 min (60 k-points, 11 steps) on 16 vCPUs.", "PBEsol+U single point with band energies, 2 runs (32 atoms, 105 k-points, spin-polarised): 1.7 min (bands at 75 k-points) and 2.8 min (bands at 216 k-points) on 16 vCPUs (AMD EPYC).", "PBEsol+U DFPT permittivity and Born charges with their ground state (32 atoms, 105 k-points, further k-points of its own for the field's response, spin-polarised): 9.6 min on 16 vCPUs (AMD EPYC).", "phonopy, phonon spectrum and thermal properties from given force constants (16 atoms): 21 s on 4 vCPUs (Intel Xeon).", "phonopy, phonon density of states from given force constants (16 atoms): 9 s on 4 vCPUs (Intel Xeon).", "phonopy, phonon dispersion from given force constants (16 atoms): 2 s on 4 vCPUs (Intel Xeon).", "Together these used 231 vCPU-hours."]}}